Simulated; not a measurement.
{"material": "amorphous Ni₅₉Zr₃₄Cu₇", "family": "amorphous metals", "design": {"base": "Ni", "second": "Cu", "second_percent": 7, "third": "Zr", "third_percent": 34, "fourth": null, "fourth_percent": 0}, "nominal_atomic_percent": {"Cu": 7.0, "Ni": 59.0, "Zr": 34.0}, "method": "One cell of this glass, which learned potentials quenched from the melt and DFT then relaxed. One cell's values scatter about the glass's. So fast a quench leaves more disorder than a real glass has, and the composition may really crystallise or unmix. VASP then calculated the cells in r²SCAN at one k-point, without spin. A cell counts as relaxed if no force is over 0.15 eV/Å. For the moduli, our DFT code relaxed the atoms of this cell further, to a tolerance of 0.01 eV/Å, in r²SCAN at one k-point, at VASP's volume and with spin treated as in VASP. No atom moved by more than 0.15 Å. Our DFT code then relaxed the atoms again under each of six strains, at ±1%. A cell gives no moduli if an atom then moves by over 0.15 Å. One k-point is coarse for a metal, so a finer mesh could move the moduli either way. The moduli are Voigt's averages, an upper bound. Neighbours are counted within the mean of their solid-angle shells, and their means are over the atoms. The mean bond length is over all those pairs. The check against measurements used each kind of bond's median instead, and not this mean. The formation energy is from the elements' crystals and molecules, whose runs had their own cutoff and k-meshes, with no correction.", "check_against_measurements": {"summary": "Against measurements on amorphous metals, this method's mean error, and its root-mean-square error in a change, were: density 3% high and 9% (31 cases); Young's modulus 9% low and 17% (58 cases, and 2 with no value). Over amorphous materials of all sorts, they were 1% high and 2% for 50 bond lengths, and 1% high and 13% for 53 coordination numbers. No formation energy or thermal conductivity was compared. Magnetisations were compared almost only for alloys rich in Fe, Co and Ni. The spins start parallel, so a dilute alloy can keep a moment here and really be no ferromagnet, as Co₄₅Y₅₅ did, with 0.12 T. Moduli for which DFT relaxed the atoms under strain, as here, weren't compared with measurements. In those that were, a learned potential proposed how the atoms shift, which relaxes them less fully, and so gives stiffer values. So this record's method is probably further below measured moduli, on average, than that comparison shows.", "properties": {"density": {"bar": "missed, with an error in a change of 9%, against a bar of 5.5% and 80% for predicting no change", "least_change_taken_as_resolved": "10%"}, "Young's modulus": {"bar": "unchecked", "least_change_taken_as_resolved": "22%"}}}, "atoms_in_the_cell": {"Cu": 6, "Ni": 57, "Zr": 33}, "density_g_per_cm3": 7.998, "youngs_modulus_gpa": 76.69, "mean_coordination": 11.833, "mean_bond_length_angstrom": 2.763, "formation_energy_ev_per_atom": -0.303, "bulk_modulus_gpa": 155.266, "shear_modulus_gpa": 27.048, "failures": [], "structure_from_the_learned_potential": {"cubic_cell_side_angstrom": 11.204, "positions_angstrom": {"Cu": [[2.538, 1.228, 0.06], [8.434, 7.414, 4.37], [6.177, 6.41, 3.277], [4.833, 2.517, 10.792], [7.205, 2.554, 4.575], [4.389, 10.52, 4.096]], "Ni": [[11.178, 4.327, 9.419], [3.935, 4.996, 10.18], [6.319, 0.632, 0.34], [0.298, 0.456, 3.671], [4.663, 5.977, 5.407], [0.573, 9.405, 2.225], [9.027, 1.555, 10.853], [4.158, 10.831, 0.632], [2.861, 6.052, 0.756], [2.194, 4.522, 5.082], [4.036, 8.001, 3.652], [6.149, 9.515, 7.348], [5.011, 7.212, 1.073], [0.19, 2.108, 10.594], [7.23, 2.985, 10.78], [10.406, 7.749, 3.096], [9.703, 5.501, 7.152], [10.01, 3.117, 3.22], [7.424, 8.223, 9.089], [0.064, 2.344, 7.881], [8.051, 4.55, 3.228], [5.685, 3.905, 3.288], [3.401, 4.7, 7.339], [4.118, 0.602, 9.563], [2.337, 2.465, 6.748], [11.026, 7.919, 5.398], [2.686, 1.174, 4.507], [1.388, 4.225, 0.189], [3.567, 7.591, 10.265], [9.161, 1.046, 4.218], [1.522, 7.197, 3.472], [2.644, 8.401, 8.183], [8.172, 10.366, 8.225], [5.839, 6.613, 10.083], [10.158, 0.473, 9.107], [0.79, 4.623, 7.133], [7.763, 5.286, 10.564], [0.963, 0.49, 6.294], [10.207, 1.058, 1.698], [7.063, 2.697, 6.974], [10.457, 10.215, 5.359], [8.092, 10.102, 5.395], [2.64, 9.977, 9.997], [6.859, 0.025, 3.47], [4.684, 2.106, 7.656], [0.983, 4.626, 2.847], [0.082, 7.167, 7.81], [1.454, 0.628, 8.93], [9.171, 3.423, 5.746], [0.916, 8.224, 10.184], [3.458, 3.665, 1.196], [9.992, 8.532, 0.654], [2.375, 11.146, 2.327], [7.294, 7.949, 0.21], [7.492, 6.01, 8.208], [9.916, 9.089, 9.375], [3.88, 8.842, 6.057]], "Zr": [[9.239, 9.997, 2.949], [3.39, 11.078, 7.253], [0.458, 6.587, 1.151], [5.886, 4.723, 0.933], [5.285, 9.437, 9.949], [9.351, 0.877, 6.757], [8.346, 10.319, 10.963], [0.399, 2.665, 5.142], [6.699, 1.084, 9.029], [0.405, 10.704, 0.015], [10.457, 5.519, 4.507], [1.362, 2.294, 2.123], [7.213, 5.2, 5.692], [6.173, 0.473, 5.863], [8.493, 6.58, 1.809], [1.83, 6.023, 9.231], [8.967, 3.5, 8.625], [0.461, 9.687, 7.729], [5.768, 4.163, 8.699], [9.7, 6.586, 9.852], [8.845, 8.082, 6.959], [4.609, 1.501, 2.404], [2.123, 6.854, 6.033], [2.507, 2.952, 9.235], [6.138, 8.473, 5.028], [4.375, 3.146, 5.321], [3.547, 5.51, 3.094], [7.819, 1.983, 2.054], [4.912, 7.092, 7.771], [9.945, 3.873, 0.704], [2.847, 8.717, 1.373], [1.817, 9.704, 4.523], [5.955, 9.442, 1.976]]}}, "structure_relaxed_by_dft": {"cubic_cell_side_angstrom": 11.184, "positions_angstrom": {"Cu": [[2.491, 1.248, 0.056], [8.446, 7.527, 4.336], [6.158, 6.429, 3.242], [4.841, 2.401, 10.807], [7.179, 2.504, 4.588], [4.392, 10.47, 4.028]], "Ni": [[11.129, 4.394, 9.385], [3.919, 4.971, 10.162], [6.477, 0.567, 0.482], [0.361, 0.505, 3.693], [4.691, 5.943, 5.376], [0.571, 9.541, 2.213], [8.994, 1.414, 10.905], [4.205, 10.904, 0.591], [2.886, 6.016, 0.772], [2.177, 4.469, 5.048], [4.029, 7.965, 3.622], [6.108, 9.463, 7.399], [4.963, 7.235, 1.077], [0.159, 2.111, 10.535], [7.234, 2.928, 10.824], [10.447, 7.833, 3.082], [9.679, 5.325, 7.261], [9.945, 3.317, 3.21], [7.364, 8.189, 9.111], [0.014, 2.36, 7.801], [7.931, 4.604, 3.35], [5.632, 3.912, 3.281], [3.445, 4.683, 7.317], [4.013, 0.599, 9.481], [2.315, 2.47, 6.692], [11.02, 7.958, 5.415], [2.754, 1.157, 4.586], [1.464, 4.189, 0.137], [3.49, 7.578, 10.292], [9.181, 1.124, 4.135], [1.527, 7.269, 3.463], [2.665, 8.417, 8.166], [8.183, 10.295, 8.087], [5.828, 6.568, 10.089], [10.085, 0.448, 9.021], [0.841, 4.616, 7.117], [7.773, 5.187, 10.599], [0.909, 0.503, 6.251], [10.309, 1.197, 1.75], [7.011, 2.635, 6.979], [10.441, 10.205, 5.231], [8.08, 10.022, 5.3], [2.571, 9.975, 9.975], [6.864, 0.086, 3.412], [4.661, 2.091, 7.667], [0.842, 4.747, 2.852], [0.036, 7.068, 7.758], [1.388, 0.623, 8.818], [9.132, 3.397, 5.803], [0.882, 8.221, 10.098], [3.52, 3.643, 1.199], [9.993, 8.532, 0.635], [2.426, 0.038, 2.359], [7.264, 7.796, 0.302], [7.492, 5.962, 8.258], [9.916, 9.009, 9.301], [3.871, 8.821, 6.055]], "Zr": [[9.216, 10.061, 2.823], [3.356, 11.033, 7.201], [0.525, 6.656, 1.072], [5.877, 4.751, 0.932], [5.216, 9.404, 9.973], [9.274, 0.876, 6.648], [8.298, 10.17, 10.846], [0.326, 2.7, 5.108], [6.64, 0.985, 9.042], [0.327, 10.73, 11.132], [10.455, 5.604, 4.64], [1.437, 2.399, 2.182], [7.196, 5.168, 5.771], [6.112, 0.406, 5.851], [8.648, 6.474, 1.849], [1.868, 6.031, 9.147], [8.946, 3.309, 8.706], [0.425, 9.629, 7.622], [5.781, 4.088, 8.765], [9.649, 6.547, 9.869], [8.786, 7.978, 6.974], [4.694, 1.51, 2.419], [2.147, 6.844, 6.003], [2.468, 2.946, 9.166], [6.092, 8.415, 5.056], [4.41, 3.152, 5.341], [3.47, 5.501, 3.099], [7.854, 2.105, 2.071], [4.89, 7.027, 7.8], [10.041, 3.853, 0.653], [2.838, 8.802, 1.381], [1.847, 9.723, 4.514], [5.973, 9.402, 1.99]]}}, "run_times": ["melt and quench on the learned potential PET-MAD-S 1.6, 6 runs (96 to 101 atoms): 3,954 to 4,822 s each on 4 vCPUs (Intel Xeon).", "tight r²SCAN relaxation in our DFT code, 6 runs (96 to 101 atoms): 31 to 85 s each on 16 vCPUs (AMD EPYC, Intel Xeon).", "r²SCAN relaxations in our DFT code at a strain of each sign, 31 runs (96 to 101 atoms): 53 to 242 s each on 16 vCPUs (AMD EPYC, Intel Xeon)."]}